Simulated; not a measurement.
{"formula": "RbCl", "space_group": "Fm-3m", "property": "the electronic and static permittivities, Born charges and optical vibrations at Γ", "method": {"name": "the dielectric response, starting from the crystal as relaxed in PBE+D3", "program": "our DFT code", "run_in": "PBE+D3", "as_run": ["Our DFT code calculated the response to a field and the vibrations at Γ by perturbation theory in PBE+D3, for the relaxed crystal."], "by_quantity": ["birefringence: PBE+D3, of the electrons alone, at long wavelengths; in size", "refractive index: PBE+D3, of the electrons alone, at long wavelengths"], "in_general": "Perturbation theory gives the electronic permittivity and, except in most magnets, the Born charges. Where it can't take the ground state's functional, another stands in. Harmonic vibrations give the ions' part. Against measurements, r²SCAN's electronic permittivity was typically 5% off (HSE06's 2%), at worst 31% high or 66% low, and the top frequency 3%. Across 120 crystals, r²SCAN's static permittivity was typically 4% off below 20, and 21% above. Our DFT code gives the electrons' response and force constants. A repeat uses VASP. Our own scripts take slopes where runs give only forces or Berry phases, impose symmetry and sum rules, find the modes, and apply Gonze and Lee's formulas."}, "notes": ["Our DFT code calculated the response to a field and the vibrations at Γ by perturbation theory in PBE+D3, for the relaxed crystal."], "structure": {"cell": {"a": 6.588}, "sites": [["Rb", "4a", 0, 0, 0], ["Cl", "4b", 0.5, 0.5, 0.5]], "relaxed_in": "PBE+D3", "starting_structure": "a measured one from the Crystallography Open Database"}, "values": {"electronic_permittivity": 2.33, "static_permittivity": 5.1, "refractive_index": 1.527, "birefringence": 0, "lowest_optical_vibration_at_Γ_in_cm⁻¹": 115, "highest_vibration_at_Γ_without_the_longitudinal_shift_in_cm⁻¹": 115, "highest_vibration_at_Γ_with_the_longitudinal_shift_in_cm⁻¹": 171}, "notes_on_the_results": {"notes": ["Electronic permittivity ε∞, with the ions held: 2.33. Well below the gap and above the vibrations, the mean gives a refractive index of 1.527.", "Born charges in e, as means over directions: Rb +1.17, Cl −1.17.", "Static permittivity, with the ions free and the cell held: 5.14. The ions' part comes from the vibration at 115 cm⁻¹, whose kinetic energy is 71% Cl and 29% Rb.", "Optical vibrations at Γ, without the longitudinal shift, in cm⁻¹: 115* (×3). Those marked * are infrared-active. With the field that a long polar wave brings, the highest frequency in any direction is 171 cm⁻¹."]}, "run_times": {"this_calculation": ["Our DFT code, PBE+D3 DFPT Γ-point phonons, permittivity and Born charges with their ground state (2 atoms, 5×5×5 k-mesh): 3 s on 4 vCPUs (Intel Xeon)."]}}